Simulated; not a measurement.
{"formula": "LiVO2(TeO3)", "space_group": "P2_12_12_1", "property": "doping limits", "method": {"name": "r²SCAN supercells of the charged native defects, at one k-point, corrected for their size, and set against HSE06's band edges", "program": "VASP 6.6.1, with our DFT code for the band edges and the permittivity, and pydefect 0.10.1 for the correction", "known_error": "Where two crystals' limits differed by 0.75 eV or more, the one with the lower value had reached the higher measured carrier density in 26 of 26 p-type pairs, mostly against three oxides, and 36 of 47 n-type ones, and in wide gaps the limits can be too hopeful by 0.7 eV or more."}, "notes": ["The limits are from vacancies of Li, V, Te and O; the vacancy of a whole TeO₃ ion; interstitial Li, V, Te and O; the antisites O on Li, O on V, O on Te, Li on O, V on O, V on Li, V on Te, Te on O, Te on Li, Te on V, Li on V and Li on Te. Of the sites of O, only three were calculated. Net charges are in brackets, with any spin. With its electrons paired, each is taken at its usual charges, or, if it has none, at growing charges of both signs, up to one that is too great for it, and beyond 4 only as far as its ions' full charges lead. Unpaired electrons are tried where one of those states has a level for them. A listed state needn't be the defect's stable one anywhere in the gap, and at a high charge may include carriers that the host traps beside it. No molecular ion was calculated as an interstitial. The supercell has 64 atoms, and its images lie 9.8 Å apart. There, at one mean-value k-point, away from Γ, VASP relaxed 184 defect structures with PBEsol, and then, with r²SCAN, each defect's best at each charge that it held. A relaxation stops, often at its first step in the second functional, once it is predicted to gain under 4 meV more in the first or 8 meV in the second, and that gain is counted. One that runs out of steps may have up to 50 meV left. The size correction (after Kumagai and Oba) uses a static permittivity of 11 to 21 by axis.", "A limit is the Fermi level at which the first of these native defects costs nothing, and says nothing of whether a dopant dissolves or is shallow.", "The remaining notes are on the crystal's structure and ground state.", "In a chromate or an alkali metal's vanadate, the gap in r²SCAN can be too wide, as four were by 15 to 23% in our tests."], "caution": "The crystal's structure or ground state is in some doubt; see the notes after the results.", "structure": {"cell": {"a": 5.132, "b": 8.331, "c": 9.577}, "sites": [["Li", "4a", 0.037, 0.1195, 0.0262], ["V", "4a", 0.0419, 0.4767, 0.1482], ["Te", "4a", 0.037, 0.1845, 0.6466], ["O", "4a", 0.1589, 0.508, 0.3094], ["O", "4a", 0.1647, 0.0238, 0.5312], ["O", "4a", 0.1843, 0.6758, 0.0811], ["O", "4a", 0.2156, 0.1006, 0.8077], ["O", "4a", 0.2124, 0.3244, 0.0897]], "relaxed_in": "r²SCAN", "starting_structure": "a calculated one from the Materials Project"}, "values": {"host_band_gap_eV": 4.02, "p_type_limit_above_valence_band_eV": null, "n_type_limit_below_conduction_band_eV": null, "growth_for_these_limits": "the best for each doping"}, "ground_state": {"method": "r²SCAN", "program": "our DFT code", "energy_above_hull_meV_per_atom": 0, "magnetic_order": "none"}, "notes_on_the_results": {"notes": ["Aligned by the mean electrostatic potential, HSE06's valence-band top lies 0.52 eV below r²SCAN's, and its conduction-band bottom 0.55 eV above r²SCAN's, whose gap is 2.95 eV with the supercell's settings. These values leave out spin–orbit coupling, which hardly changes the ground state's gap. HSE06 can make a gap this wide too narrow, and both limits too hopeful. In our tests the limits were up to 0.7 eV too hopeful in main-group oxides and nitrides, and the gaps fell shortest in salts, while those of titanates and a tantalate were about right. The chemical potentials are bounded by the crystal's competing phases, calculated in our DFT code with r²SCAN at 0 K, and by O₂ at 1000 K and 1 bar, with free energies from CODATA and the NIST-JANAF tables. Any lower form of its own formula is ignored.", "p-type limit: not settled, since the atoms didn't settle around Te on O (6+) and the whole cell rearranged around one form of V on O (7+), which might pin first. The structures that did settle put it at 1.67 eV or more, counted from the valence-band top into the gap. With the Fermi level at that value, the O vacancy (2+) costs nothing. This is with chemical potentials, counted from the elements at 0 K, of −3.30 eV for Li, −6.12 eV for V, −0.97 eV for Te and −1.10 eV for O, in equilibrium with O₂ gas at 1000 K and 1 bar, solid TeO₂ from the Materials Project and solid Li₃VO₄ from the Materials Project.", "In that growth, with the Fermi level at the valence-band top, the formation energies, in the order in which the donors would pin it, are −3.35 eV for the O vacancy (2+), −1.64 eV for interstitial Li (+), −4.87 eV for Te on Li (3+), −4.49 eV for Li on O (3+), −7.00 eV for Te on Li (5+), −5.59 eV for V on Li (4+), −5.48 eV for Te on Li (4+, spin 1/2), −2.72 eV for Te on Li (2+, spin 1/2), −4.01 eV for V on Li (3+, spin 1/2), −1.33 eV for Te on V (+), −2.41 eV for Li on O (2+, spin 1/2), −4.80 eV for interstitial Te (4+), −4.60 eV for interstitial V (4+, spin 1/2), −5.74 eV for Te on O (5+, spin 1/2), −5.72 eV for interstitial V (5+), −7.78 eV for V on O (7+), −2.12 eV for the TeO₃ vacancy (2+), −4.22 eV for Te on O (4+), −5.05 eV for interstitial Te (5+, spin 1/2), −2.92 eV for interstitial Te (3+, spin 1/2), −4.74 eV for V on O (5+, spin 1), −5.19 eV for interstitial Te (6+), −2.78 eV for V on O (4+, spin 3/2), −0.58 eV for V on Te (+), −0.90 eV for Te on O (3+, spin 1/2), −0.86 eV for V on O (3+, spin 2), −0.80 eV for O on Li (4+, spin 1/2), 0.80 eV for O on Li (3+), 0.66 eV for Te on O (2+), 1.35 eV for V on O (2+, spin 3/2), 2.40 eV for O on Li (2+, spin 1/2), 1.34 eV for Li on O (+), 4.64 eV for O on V (2+, spin 1/2), 2.61 eV for O on Li (+), 4.55 eV for V on O (+, spin 2) and 6.31 eV for O on V (+, spin 1). For O on V (3+), O on Te (2+), O on Te (4+), O on Te (+), a lower form of Li on O (+), a lower form of V on O (5+, spin 1) and V on O (6+) there is only a rough estimate from PBEsol, by which each would pin the Fermi level later. Around the O vacancy (2+), one O atom nearby moves 1.4 Å, to lie between two empty sites, and then has 1 V at 1.81 Å and 1 Te at 1.92 Å.", "n-type limit: not settled, since the whole cell rearranged around the Te vacancy (4−) and O on Li (3−), which might pin first. The structures that did settle put it at 0.81 eV or more, counted from the conduction-band bottom into the gap. With the Fermi level at that value, Te on V (−) costs nothing. This is with chemical potentials, counted from the elements at 0 K, of −3.07 eV for Li, −4.85 eV for V, 0.00 eV for Te and −1.60 eV for O, in equilibrium with elemental Te, solid Li₃VO₄ from the Materials Project and solid LiV₂O₅ from the Materials Project.", "In that growth, with the Fermi level at the conduction-band bottom, the formation energies, in the order in which the acceptors would pin it, are −0.81 eV for Te on V (−), −2.33 eV for interstitial O (3−, spin 1/2), −1.48 eV for interstitial O (2−), −0.70 eV for the Li vacancy (−), −1.99 eV for Li on Te (3−), −2.59 eV for Li on V (4−), −1.87 eV for the V vacancy (5−), −0.57 eV for Li on V (3−, spin 1/2), −0.22 eV for the V vacancy (4−, spin 1/2), 0.63 eV for O on Te (4−), 0.96 eV for O on V (5−), 1.29 eV for O on V (4−, spin 1/2), 1.98 eV for O on Te (3−, spin 1/2), 3.55 eV for O on V (3−), 1.28 eV for interstitial O (−, spin 1/2), 3.74 eV for O on Te (2−), 2.03 eV for Li on O (−), 4.41 eV for O on V (2−, spin 1/2), 2.39 eV for Te on O (−, spin 1/2), 2.74 eV for O on Li (−), 5.77 eV for O on Te (−, spin 1/2), 5.85 eV for V on O (−) and 6.91 eV for O on V (−). For a lower form of O on V (5−), O on V (7−), a lower form of O on Te (4−), O on Te (5−), a lower form of V on O (−) and V on O (3−) there is only a rough estimate from PBEsol, by which each would pin the Fermi level later. Te on V (−) has 5 O at 1.85 to 2.15 Å, where V had 5 O at 1.64 to 2.06 Å, and lies 0.4 Å off the site.", "O on Te (3+) is left out, since it doesn't hold that charge here, and takes electrons from the valence band or from distant atoms. O on Te (6−), Li on O (3−), Li on O (2−) and Te on O (2−) are left out, since each doesn't hold that charge here, and gives electrons to the conduction band or to distant atoms. Whether a defect holds a charge was tested only in PBEsol or r²SCAN, so a state that is left out might be held with the Fermi level between r²SCAN's band edge and HSE06's.", "The remaining notes are on the crystal's structure and ground state.", "Learned potentials relaxed some other structures of this formula and put them higher, and DFT didn't calculate them, so one may still be lower."]}, "run_times": {"this_property": ["Our DFT code, r²SCAN single point (32 atoms, 24 k-points): 14 s on 4 vCPUs (Intel Xeon).", "Our DFT code, HSE06 single point (32 atoms, 45 k-points): 3.2 min on 16 vCPUs (Intel Xeon).", "Our DFT code, r²SCAN single point with band energies (32 atoms, 54 k-points, bands at 4 k-points): 7 s on 16 vCPUs (AMD EPYC).", "Our DFT code, r²SCAN DFPT Γ-point phonons, permittivity and Born charges with their ground state (32 atoms, 24 k-points, further k-points of its own for the field's response): 2.3 min on 16 vCPUs (Intel Xeon).", "pydefect, finite-size charge corrections, 257 runs: 1 to 4 s each on 4 vCPUs, summing to 11 min.", "Its runs, timed or not, include those on the perfect crystal, and any on an element, but not those behind its hull of competing phases."]}}